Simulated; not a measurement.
{"formula": "Sr2Cu2TeO6Br2", "space_group": "P2_1/c", "property": "relaxed structure and formation energy", "method": {"name": "r²SCAN", "program": "dft", "known_error": "On oxides and halides in our tests, it missed measured formation enthalpies by 0.07 eV per atom and volumes by 1% on average. Its competing phases and elements may have used any of our builds. Put on one zero, their energies agreed within 0.13 meV per atom in nine of ten, but about one magnetic run in fifty ended in another state."}, "notes": ["A learned potential took the relaxation's first steps, and DFT finished it. No distortion of lower symmetry was looked for, except any that an order of spins or orbitals brings, so the crystal may be unstable against one.", "The values with spin–orbit coupling rest on a further run, with no atom moved and the spins started along c. All the others leave it out.", "The hull is built from a list of measured and predicted phases of these elements, in the same method. Most of those were relaxed by a learned potential and then loosely by DFT, which in a few left the potential's cell as it was.", "In our tests the cohesive energies of 22 transition metals missed by 0.4 eV per atom on average, and a compound carries its elements' errors in proportion.", "A label such as O1 counts that element's sites, in the structure's order.", "Our list of phases has no other structure of this formula, so none was compared.", "r²SCAN can choose the wrong magnetic order, or give one to a crystal that really has none."], "caution": "Some of these results are doubtful; see the notes after them.", "structure": {"cell": {"a": 9.493, "b": 5.204, "c": 9.384, "beta": 95.14}, "sites": [["Sr", "4e", 0.2758, 0.1025, 0.6829], ["Cu", "4e", 0.0801, 0.5174, 0.8648], ["Te", "2a", 0, 0, 0], ["Br", "4e", 0.3885, 0.6122, 0.8367], ["O", "4e", 0.033, 0.164, 0.187], ["O", "4e", 0.1169, 0.7045, 0.0452], ["O", "4e", 0.1614, 0.1903, 0.9422]], "relaxed_in": "r²SCAN", "before_relaxation": {"source": "a measured one from the Crystallography Open Database", "space_group": "P2_1/c", "cell": {"a": 9.422, "b": 5.179, "c": 9.388, "beta": 94.92}, "sites": [["Sr", "4e", 0.2775, 0.1022, 0.6817], ["Cu", "4e", 0.0801, 0.5145, 0.8648], ["Te", "2a", 0, 0, 0], ["Br", "4e", 0.3876, 0.6116, 0.8368], ["O", "4e", 0.0354, 0.1641, 0.1857], ["O", "4e", 0.1142, 0.7008, 0.0465], ["O", "4e", 0.1624, 0.1847, 0.9423]]}}, "values": {"formation_energy_eV_per_atom": -1.708, "energy_above_hull_meV_per_atom": 0, "cohesive_energy_eV_per_atom": 4.27, "band_gap_eV": 1.53, "gap_is_direct": true, "least_direct_gap_eV": 1.53, "density_g_per_cm3": 4.93, "volume_Å3_per_atom": 17.76, "magnetic_order": "antiferromagnetic", "kind_of_order_is_decided_in_this_method": true, "net_moment_μB_per_formula_unit": 0.0, "formation_energy_with_spin_orbit_eV_per_atom": -1.702, "band_gap_with_spin_orbit_eV": 1.52, "dimensions_of_bonding": 3, "is_polar": false, "nearest_neighbours_Å": {"Te–O": 1.92, "Cu–O": 1.93, "Sr–O": 2.48, "Cu–Br": 3.0}, "neighbours": {"Sr": "4 O at 2.48 to 2.79 Å, 4 Br (3 at 3.08 to 3.21 and 1 at 3.68 Å) and 3 Cu (2 at 3.40 and 1 at 3.43 Å) [1 more O at 3.56 Å]", "Cu": "5 O (4 at 1.93 to 2.01 and 1 at 2.41 Å) and 1 Br at 3.00 Å [CuO₅Br octahedron, uneven bonds, angles 75 to 110°]", "Te": "6 O (2 at 1.92, 2 at 1.94 and 2 at 1.95 Å) [TeO₆ octahedron, angles 84 to 96°]", "Br": "1 Cu at 3.00 Å and 4 Sr (3 at 3.08 to 3.21 and 1 at 3.68 Å)", "O1": "2 Cu at 1.93 and 2.01 Å, 1 Te at 1.95 Å and 1 Sr at 2.61 Å", "O2": "1 Te at 1.92 Å, 2 Cu at 1.96 and 2.41 Å and 1 Sr at 2.48 Å", "O3": "1 Te at 1.94 Å, 1 Cu at 1.98 Å (Te–O–Cu 104°) and 2 Sr at 2.65 and 2.79 Å"}, "shortest_distances_of_other_pairs_Å": {"Cu–Te": 2.94, "Cu–Cu": 3.08, "Sr–Te": 3.64}, "lowest_mixture_of_other_formulas": [{"formula": "SrTeO4", "space_group": "Pbcn", "share_of_atoms": 0.462, "formation_energy_eV_per_atom": -1.962, "structure_is_from": "the Materials Project"}, {"formula": "CuO", "space_group": "C2/c", "share_of_atoms": 0.308, "formation_energy_eV_per_atom": -0.771, "structure_is_from": "the Materials Project"}, {"formula": "SrBr2", "space_group": "Pnma", "share_of_atoms": 0.231, "formation_energy_eV_per_atom": -2.42, "structure_is_from": "the Materials Project"}], "energy_above_that_mixture_meV_per_atom": -7}, "measured": ["Measured at 291 K: a = 9.422 Å, b = 5.179 Å, c = 9.388 Å and β = 94.92° (Takagi and Johnsson, Acta Crystallographica C, 2006; COD 2015295). The relaxed volume is 1.2% larger. In the measured cell, the relaxed fractional coordinates put every atom within 0.04 Å of its measured place.", "Measured: volume 17.55 Å³/atom (291 K, diffraction)."], "notes_on_the_results": {"notes": ["Through its 4 Br and 4 O, Sr shares faces with 2 Cu, edges with 5 Sr, 1 Cu and 1 Te, and corners with 4 Sr, 2 Cu and 2 Te. Through its 1 Br and 5 O, Cu shares faces with 2 Sr, edges with 1 Sr, 1 Cu and 2 Te, and corners with 2 Sr, 2 Cu (Cu–O–Cu 133°) and 1 Te. Through its 6 O, Te shares edges with 2 Sr and 4 Cu, and corners with 4 Sr and 2 Cu.", "The formation energy is relative to fcc Sr (ferromagnetic in r²SCAN, unlike the real metal; the moments lower that metal by about 8 meV per Sr atom), fcc Cu, trigonal Te, solid Br₂ and O₂ molecules.", "The relaxed crystal is itself among the listed phases, one from the Materials Project, and the Materials Project or the COD lists a sample in its space group.", "The band gap is direct, at a point near k = (0, 0.4, 0). The conduction bands are as low at a point near k = (0.44, 0.42, 0), to within 0.01 eV. Here k is in the reciprocal axes of the conventional cell.", "Without a U, the gap in r²SCAN of a compound with moments on an open d shell can be several times too narrow."]}, "run_times": {"relaxation_and_ground_state": ["The learned potential PET-MAD, first guess at the structure, which DFT may not use (26 atoms): 18 s on 4 vCPUs (AMD EPYC).", "r²SCAN single point, 22 runs (spin-polarised): from 14 s (26 atoms, 40 k-points, light settings) to 49 s (52 atoms, 24 k-points, light settings) on 16 vCPUs, summing to 9.3 min.", "r²SCAN single point (26 atoms, 40 k-points, light settings): 25 s on 4 vCPUs (AMD EPYC).", "r²SCAN relaxation, 2 runs (26 atoms, spin-polarised): 35 s (24 k-points, 6 steps) and 41 s (48 k-points, 7 steps) on 16 vCPUs (AMD EPYC).", "r²SCAN single point with band energies, 4 runs (26 atoms, spin-polarised): from 27 s (18 k-points, bands at 17 k-points) to 2.3 min (80 k-points, bands at 78 k-points) on 16 vCPUs (AMD EPYC), summing to 5.1 min.", "r²SCAN+SOC single point with band energies (26 atoms, 18 k-points, bands at 17 k-points): 5.8 min on 16 vCPUs (AMD EPYC).", "Together these used 5.8 vCPU-hours."]}}